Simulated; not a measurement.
{"formula": "CrVMo2O6", "space_group": "R3", "property": "lattice thermal conductivity", "of": {"temperature_K": 600}, "method": {"name": "the phonons' Boltzmann equation with three-phonon, four-phonon and isotope scattering but none by spins, and wave-like tunnelling between branches, on forces from r²SCAN+U", "program": "Our DFT code, phono3py 4.13 and FourPhonon 1.3, with our own scripts for the force constants", "known_error": "In our test of r²SCAN near 300 K on 44 crystals that are bonded in three dimensions, it lay typically 13% above single crystals' measured values and 50% above polycrystals', and one in ten was off by a factor of 2. None of those was a metal or a magnet, or held hydrogen."}, "notes": ["Cr and Mo are ordered here on sites with like surroundings, over which a real sample may mix them at random. The conductivity is the ordered model's. Scattering by disorder is left out, so the disordered alloy's may be several times lower, above all where it mixes unlike masses.", "The conductivity is a mean over directions, for the perfect lattice as it is at 0 K, whether or not that survives to this temperature.", "The force constants were fitted to the forces in 70 randomly displaced supercells, with Born charges found by perturbation theory in our DFT code with PBEsol+U, on the crystal as relaxed in that, with a U of 2.8 eV on Cr, 4.38 eV on Mo and 2.4 eV on V.", "The forces are those of the antiferromagnetic state that was calculated, at 0 K. Heat that the spins carry is left out, and so is their scattering of phonons. That scattering would lower the lattice's part, above all where the spins are disordered. In our test at 300 K, MnF₂, MnO and MnTe, and NiO and Fe₂O₃ with a U, came out at 0.7 to 1.4 times their measured conductivities, but Cr₂O₃ at 3.4 times.", "The strongest bonds set the cubic forces' share, which says little of a loosely held atom.", "The carriers' medians are weighted by the heat that each mode carries, and that of the free path needn't be the product of the other two. These medians follow whichever modes still carry the heat, so more scattering can raise them.", "Branches are counted from the lowest at each wavevector.", "The phonons' mesh has 1,089 wavevectors, and a listed mode's share of the heat is that of all its equivalent wavevectors together. The modes nearest Γ also stand for the longer waves that the mesh misses, so their shares, and those of the lowest frequencies, depend on the mesh.", "Tunnelling between branches is in the conductivity, and is left out of the shares of the heat and of the medians.", "An element's sites are numbered in the order in which the structure lists them.", "The heat capacity and the diffusivity too are the vibrations' alone.", "Wavevectors q are in the reciprocal axes of the conventional cell.", "The remaining notes are on the crystal's structure and ground state.", "In r²SCAN+U, our DFT code puts Mo₂O₃, of which our lists have no measured sample, 0.2 eV per Mo below a mixture of Mo and MoO₂, with the metal at its fitted energy. VASP, whose U acts on other orbitals, puts it 0.1 eV above. So the energy of a reaction in which trivalent Mo changes its valence is unsure by a few tenths of an eV per Mo, which can bear on the energy above the hull.", "The gap in r²SCAN+U may be too narrow, but a U on Mo or W can also open a gap in a crystal that is really a metal.", "r²SCAN+U can choose the wrong magnetic order, or give one to a crystal that really has none."], "caution": "The crystal's structure or ground state is in some doubt; see the notes after the results.", "structure": {"cell": {"a": 5.167, "c": 14.234}, "sites": [["Cr", "3a", 0, 0, 0], ["V", "3a", 0, 0, 0.4971], ["Mo", "3a", 0, 0, 0.1941], ["Mo", "3a", 0, 0, 0.6923], ["O", "9b", 0.0112, 0.3705, 0.2615], ["O", "9b", 0.0219, 0.7051, 0.0935]], "relaxed_in": "r²SCAN+U (U = 1 eV on Cr, 1 eV on V and 2.7 eV on Mo)", "starting_structure": "a calculated one from the Alexandria database"}, "values": {"conductivity_W_per_m_K": 11, "conductivity_by_axis_W_per_m_K": {"a": 11, "b": 11, "c": 12}, "isotopically_pure_conductivity_W_per_m_K": 11, "conductivity_in_100_nm_grains_W_per_m_K": 7.4, "conductivity_by_axis_within_one_100_nm_grain_W_per_m_K": {"a": 7.0, "b": 7.0, "c": 8.1}, "frequency_below_which_heat_is_carried_in_100_nm_grains_cm-1": {"50%": 110, "90%": 251}, "percent_of_heat_by_the_lowest_three_branches_in_100_nm_grains": 76, "lattice_thermal_diffusivity_mm2_per_s": 3.2, "isochoric_heat_capacity_MJ_per_m3_K": 3.49, "heat_carriers": {"median_free_path_nm": 36, "median_speed_km_per_s": 3.5, "median_lifetime_ps": 8.7, "percent_of_heat_capacity_that_carries_half_the_heat": 0.98}, "frequency_below_which_heat_is_carried_cm-1": {"50%": 85, "90%": 225}, "percent_of_heat_by_frequency_cm-1": {"0 to 50": 26, "50 to 100": 32, "100 to 150": 23, "150 to 200": 7, "200 to 250": 5, "250 to 300": 4, "over 300": 3}, "percent_of_heat_by_branch": {"1": 40, "2": 21, "3": 24, "4": 2, "5": 1, "6": 1, "7 to 30": 11}, "modes_that_carry_the_most_heat": [{"branch": 3, "at": "q = (1/11, 0, 0)", "equivalent_wavevectors": 6, "frequency_cm-1": 49, "speed_km_per_s": 7.1, "lifetime_ps": 42, "percent_of_heat": 6.6}, {"branch": 1, "at": "q = (1/11, 0, 0)", "equivalent_wavevectors": 6, "frequency_cm-1": 25, "speed_km_per_s": 3.8, "lifetime_ps": 98, "percent_of_heat": 4.3}, {"branch": 1, "at": "q = (1/11, 0, 1/3)", "equivalent_wavevectors": 6, "frequency_cm-1": 35, "speed_km_per_s": 3.3, "lifetime_ps": 94, "percent_of_heat": 3.2}, {"branch": 1, "at": "q = (0, 1/11, 1/3)", "equivalent_wavevectors": 6, "frequency_cm-1": 35, "speed_km_per_s": 3.5, "lifetime_ps": 67, "percent_of_heat": 2.5}, {"branch": 2, "at": "q = (1/11, 0, 0)", "equivalent_wavevectors": 6, "frequency_cm-1": 30, "speed_km_per_s": 4.3, "lifetime_ps": 40, "percent_of_heat": 2.3}, {"branch": 3, "at": "q = (0, 0, 1/3)", "equivalent_wavevectors": 2, "frequency_cm-1": 54, "speed_km_per_s": 6.8, "lifetime_ps": 32, "percent_of_heat": 2.1}, {"branch": 1, "at": "q = (1/11, 1/11, 0)", "equivalent_wavevectors": 6, "frequency_cm-1": 42, "speed_km_per_s": 3.5, "lifetime_ps": 56, "percent_of_heat": 1.7}, {"branch": 3, "at": "q = (1/11, 0, 1/3)", "equivalent_wavevectors": 6, "frequency_cm-1": 76, "speed_km_per_s": 7.2, "lifetime_ps": 10.0, "percent_of_heat": 1.6}], "heat_capacity_weighted_anharmonic_linewidth_percent_of_frequency": 1.8, "cubic_forces_at_classical_thermal_displacements_percent_of_harmonic": 21, "four_phonon_percent_of_heat_carrying_phonons_scattering": 5, "tunnelling_percent_of_conductivity": 4}, "ground_state": {"method": "r²SCAN+U", "program": "our DFT code", "energy_above_hull_meV_per_atom": 29, "magnetic_order": "antiferromagnetic", "kind_of_order_is_decided_in_this_method": false}, "notes_on_the_results": {"notes": ["The conductivity would be 5% higher without four-phonon scattering, and unchanged in the relaxation-time approximation.", "Our own correction for the longest sound waves, which phono3py's mesh samples poorly, gives 11% of the conductivity.", "The grains' walls are taken to scatter every phonon. The conductivity in grains includes 0.40 W/(m K) of tunnelling, which was calculated again with the walls' scattering added to the modes' widths. The values by axis within one grain include tunnelling.", "Tunnelling isn't calculated again for the mean values without four-phonon scattering and with one isotope of each element, but is held at 0.40 W/(m K).", "By the fitted force constants, the lowest optical mode at Γ is 202 cm⁻¹, moving the atoms mostly along c, with 67% of its kinetic energy on Mo (41% on Mo1 and 26% on Mo2) and 22% on V; and the lowest mode of the waves that double the cell, at q = (0, 1/2, 1), is 114 cm⁻¹, with 56% of its kinetic energy on Mo (29% on Mo2 and 28% on Mo1), 21% on O (11% on O2 and 10% on O1), 12% on V and 11% on Cr. A mode can be low because its atoms are heavy, so these shares needn't show which atom is held most loosely.", "A separate calculation of its harmonic spectrum, by frozen waves, found no imaginary mode at its own wavevectors.", "The remaining notes are on the crystal's structure and ground state.", "The magnetic order is undecided, since the lowest states are too close to rank with confidence."]}, "run_times": {"this_property": ["Drawing of randomly displaced supercells: 2 s on 4 vCPUs (AMD EPYC).", "Our DFT code, r²SCAN+U single point, 74 runs (spin-polarised): from 25 s (60 atoms, 2×2×2 k-mesh) to 4.8 min (100 atoms, 16 k-points) on 16 vCPUs, summing to 1.7 h.", "Our DFT code, PBEsol+U single point, 4 runs (20 atoms, spin-polarised): from 7 s (32 k-points, light settings) to 12 s (49 k-points) on 4 vCPUs (AMD EPYC), summing to 39 s.", "Our DFT code, PBEsol+U single point (20 atoms, 242 k-points, spin-polarised): 19 s on 16 vCPUs (AMD EPYC).", "Our DFT code, PBEsol+U search for the lowest filling of the orbitals, 2 runs (20 atoms, 16 k-points, spin-polarised, light settings): 7 to 52 s each on 4 vCPUs (AMD EPYC).", "Our DFT code, PBEsol+U relaxation (20 atoms, 49 k-points, spin-polarised, 6 steps): 12 s on 16 vCPUs (AMD EPYC).", "Our DFT code, PBEsol+U single point with band energies, 3 runs (20 atoms, 242 k-points, spin-polarised): from 24 s (bands at 30 k-points) to 31 s (bands at 48 k-points) on 16 vCPUs (AMD EPYC), summing to 82 s.", "Our DFT code, PBEsol+U DFPT permittivity and Born charges with their ground state (20 atoms, 81 k-points, further k-points of its own for the field's response, spin-polarised): 54 s on 16 vCPUs (AMD EPYC).", "phono3py and FourPhonon, phonon Boltzmann transport with three-phonon scattering and randomly sampled four-phonon processes, after a fit of force constants to given forces (10 atoms, 1,089 three-phonon q-points): 4.4 min on 16 vCPUs (AMD EPYC).", "Together these used 29 vCPU-hours."]}}